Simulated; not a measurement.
{"formula": "LaPdAu4", "space_group": "P-6m2", "property": "plasma frequency and Fermi velocity", "method": {"name": "r²SCAN", "program": "The DFT code and BoltzTraP2 26.3.1", "known_error": "In our tests on 28 metals, its plasma frequencies missed the measured ones by 13% in the median and were mostly too high, most of all in the magnets Fe and FeSn, at 1.7 and 2.6 times the measured."}, "notes": ["BoltzTraP2 interpolated the bands from 915 irreducible k-points. The sums over the Fermi surface are at 300 K, without spin–orbit coupling. The plasma frequency is Drude's, unscreened. All electrons are taken to have one mean free path λ, which isn't calculated. Correlations that make electrons heavier are left out."], "structure": {"cell": {"a": 5.529, "c": 4.638}, "sites": [["La", "1a", 0, 0, 0], ["Pd", "1c", "1/3", "2/3", 0], ["Au", "1e", "2/3", "1/3", 0], ["Au", "3k", 0.4989, 0.5011, 0.5]], "relaxed_in": "r²SCAN", "starting_structure": "a calculated one, made by putting other elements into a structure from the Materials Project or the Crystallography Open Database and relaxing it with the learned potential PET-OMat"}, "values": {"plasma_frequency_eV": 4.61, "rms_fermi_velocity_1e5_m_per_s": 6.16, "resistivity_times_mean_free_path_1e-16_ohm_m2": 15.3, "lowest_plasma_frequency_eV": 3.81, "highest_plasma_frequency_eV": 5.88, "resistivity_times_mean_free_path_along_best_axis_1e-16_ohm_m2": 10.2, "resistivity_times_mean_free_path_along_worst_axis_1e-16_ohm_m2": 20.5}, "ground_state": {"method": "r²SCAN", "program": "dft", "energy_above_hull_meV_per_atom": 60, "magnetic_order": "none"}, "notes_on_the_results": {"notes": ["The plasma frequency is 3.81 eV in the ab plane and 5.88 along c, with a root mean square of 4.61. On their own k-mesh, these sums have 0.44 states per eV and atom at the Fermi level.", "The resistivity times λ is 20.5 × 10⁻¹⁶ Ω m² in the ab plane and 10.2 along c, with a harmonic mean of 15.3."]}, "run_times": {"this_property": ["r²SCAN single point with band energies, 2 runs (6 atoms, 441 k-points): 15 s (bands at 72 k-points) and 20 s (bands at 152 k-points) on 4 vCPUs (AMD EPYC).", "r²SCAN single point with band energies, 5 runs (6 atoms, 441 k-points): from 10 s (bands at 363 k-points) to 18 s (bands at 320 k-points) on 16 vCPUs (AMD EPYC), summing to 73 s.", "BoltzTraP2, band interpolation and Boltzmann transport, 4 runs (6 atoms, 5 bands): from 8 s (152 irreducible k-points) to 16 s (915 irreducible k-points) on 4 vCPUs (AMD EPYC), summing to 46 s.", "Together these used 25 vCPU-minutes."]}}